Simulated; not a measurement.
{"formula": "KAgF4", "space_group": "I4/mcm", "property": "surface energy and band edges", "of": {"face": "(1 1 2)", "termination": "F, with 2 F at 1.13 Å beneath it as cut"}, "method": {"name": "r²SCAN on a slab, with HSE06 for the band edges that are marked so", "program": "dft", "known_error": "In our tests on ten faces, ionisation energies were on average 0.4 eV off in HSE06 and 0.8 in r²SCAN, and up to 1.1 and 1.7 too low (MgO), and seven faces' affinities 0.3 and 0.4 eV off on average, and up to 0.9 and 1.2; the surface energy is untested."}, "notes": ["The band edges are the crystal's own, and leave out the face's states in the gap.", "The cut isn't flat, but goes round some atoms.", "The cut breaks 13.6 K–F (2.68 Å) bonds per nm², for the two new faces together.", "The slab is bare and stoichiometric. A learned potential (PET-OMat) chose its cut and starting positions, from which r²SCAN relaxed it, with its middle held. A reconstruction may have been missed.", "The remaining notes are on the crystal's structure and ground state.", "In our tests on oxides and fluorides of Cu or Ag that is beyond divalent, the gap in r²SCAN was typically 45 to 65% narrower than HSE06's, which may itself be too wide."], "structure": {"cell": {"a": 5.821, "c": 11.643}, "sites": [["K", "4a", 0, 0, 0.25], ["Ag", "4d", 0, 0.5, 0], ["F", "16l", 0.1679, 0.6679, 0.1146]], "relaxed_in": "r²SCAN", "starting_structure": "a measured one from the Crystallography Open Database", "slab": {"atoms": 72, "thickness_A": 20.2, "surface_cell": {"a": 7.13, "b": 8.23, "gamma": 90.0}}}, "values": {"surface_energy_J_per_m2": 0.27, "ionisation_energy_eV": 8.69, "electron_affinity_eV": 6.49, "ionisation_energy_hse06_eV": 9.93, "electron_affinity_hse06_eV": 6.07, "gap_at_face_eV": 1.87, "filled_surface_states_above_valence_top_eV": 0.33, "tensile_surface_stress_averaged_over_directions_N_per_m": -0.1, "outer_atoms_move_out_from_slab_middle_A": {"F": -0.12}}, "ground_state": {"method": "r²SCAN", "program": "dft", "energy_above_hull_meV_per_atom": 0, "magnetic_order": "none"}, "run_times": {"this_property": ["The learned potential PET-OMat, first guess at the structure, which DFT may not use (12 atoms): 8 s on 4 vCPUs (AMD EPYC).", "The learned potential PET-OMat, screening and relaxations of candidate slabs, 3 runs (at most 128 atoms): from 1.9 min (1 face) to 13 min (13 faces) on 16 vCPUs (AMD EPYC), summing to 17 min.", "r²SCAN relaxation in a fixed cell, 5 runs (cell with vacuum): from 33 s (36 atoms, 9 k-points, 4 steps) to 65 s (72 atoms, 6 k-points, 8 steps) on 16 vCPUs (Intel Xeon), summing to 3.6 min.", "r²SCAN relaxation in a fixed cell (24 atoms, 9 k-points, cell with vacuum, 7 steps): 44 s on 4 vCPUs (Intel Xeon).", "r²SCAN single point, 4 runs (cell with vacuum): from 20 s (48 atoms, 9 k-points) to 50 s (72 atoms, 8 k-points) on 16 vCPUs (Intel Xeon), summing to 2.2 min.", "r²SCAN single point, 8 runs: from 11 s (12 atoms, 80 k-points) to 75 s (48 atoms, 6 k-points, cell with vacuum) on 4 vCPUs (Intel Xeon), summing to 4.5 min.", "r²SCAN single point with band energies, 3 runs (cell with vacuum): from 28 s (36 atoms, 16 k-points, bands at 17 k-points) to 1.9 min (72 atoms, 8 k-points, bands at 18 k-points) on 16 vCPUs (Intel Xeon), summing to 3.6 min.", "r²SCAN single point with band energies, 2 runs (12 atoms, bands at 1 k-point): 9 s (75 k-points) and 12 s (32 k-points) on 4 vCPUs (Intel Xeon).", "HSE06 single point with band energies (12 atoms, 75 k-points, bands at 4 k-points): 13 s on 16 vCPUs (AMD EPYC).", "HSE06 single point, 3 runs (cell with vacuum): from 27 s (24 atoms, 9 k-points) to 1.8 min (48 atoms, 6 k-points) on 16 vCPUs (Intel Xeon), summing to 4.0 min.", "Together these used 8.7 vCPU-hours.", "These runs were for 3 cuts of its faces together."]}}